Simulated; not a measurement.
{"step": "SiH2I2* → SiH2I* + I*", "covered_by": "Ti*, 24 in the cell, or 17.6 a nm²", "face": "C54-TiSi₂(111)", "about": "Part of a network of reactions for the thermal atomic layer deposition of TiSi2 on itself. The slab was cut from the crystal at rev-vdW-DF2's lattice (a = 4.805, b = 8.267, c = 8.541 Å), and is 6.9 Å thick, with its lowest 42% of atoms held and Si outermost. In rev-vdW-DF2 it had the lowest surface energy of 26 endings of 9 low-index faces that aren't polar, each in its smallest cell, at chemical potentials midway between those of the film's equilibria with its two neighbouring solids. In rev-vdW-DF2's tests of this slab with Cl, CO and an adatom, a finer k-mesh than the energies' moved an energy of adsorption by up to 0.01 eV (1.1%), a wider cell (where the site was the same) by 0.006 eV (0.5%), and more held layers by 0.04 eV (3.5%), where the percentages are of those energies' mean size. The film is taken to be this form of the crystal, though it may grow in another, or be amorphous.", "method": "Plane-wave PAW DFT in our DFT code. rev-vdW-DF2 made the structures and vibrations, from starts that learned potentials proposed, and r²SCAN+rVV10, optB88-vdW and RPBE are single points on those structures. optB88-vdW is close kin to rev-vdW-DF2, so their agreement shows little. RPBE has no dispersion, so it binds large fragments too weakly, to the slab and to each other. A star marks what is adsorbed. Energies are electronic, with no zero-point energy unless they say so. PET-MAD ran with D3 dispersion. The slab is Ti24Si48, with its lowest 30 atoms held, in a cell of 1.36 nm² by 30 Å, with a dipole correction. Its k-mesh is 2×2 shifted for structures and 3×3 for energies, which are extrapolated from a Gaussian smearing of 0.2 eV. Each energy had a search for lower electronic states. rev-vdW-DF2's also tested for a magnet, and the other methods have spin only where it found one. In a bond or a structure the slab's atoms are marked (s) and the layer's (l), and z is from the slab's highest atom under the layer alone. Atoms count as bonded within 1.22 times the sum of their covalent radii plus 0.1 Å, and hollows of different stacking aren't told apart. Wavenumbers are with the slab held still, so by the reduced mass the stretch of a bond to one of its atoms is too low, by up to about half where that atom is much the lighter. The layer is held still too, so the stretch of a heavy atom's bond to one of its light atoms can be several times too low. The layer serves as the surface. Its atoms stay near their places in the lowest arrangement found in which all touch the slab, and none of the slab's moves by over about 1.8 Å. Each energy is taken against that layer alone. Whatever the equation names is added to the whole layer. Whether such a layer would form, or last at a process's temperature, isn't tested here. Each reactant and product is at its lowest found, in a cell of its own with the whole layer. But SiH2I2* was sought by landing the free molecule, so a lower form may lie behind a barrier. A path may pass through such a form, and the values still count from the given one.", "the_layer_alone_in_rev-vdW-DF2": {"copies_by_their_bonds": {"Ti to 2 Si": 6, "Ti to 1 Si": 6, "Ti to 4 Si and 2 Ti": 6, "Ti to 3 Si and 1 Ti": 6}, "contacts_of_bonding_length_between_copies": {"Ti–Ti": 78}, "it_rebuilds_the_face": "It moves atoms of the slab by up to about 0.9 Å."}, "search": "The learned potential PET-MAD began 18 scans and 40 guesses with the bonds half made, and refined the lowest. DFT tried 4 of its lowest paths, and a lower one may exist. Moves between sites are taken to be faster than the step.", "known_errors": ["Against 15 barriers of small molecules on Ru, Rh, Ir and NiAl, derived from measurements (three are those of functionals that match molecular beams, one of them RPBE), the mean absolute error was 0.41 eV (46% of the mean size) in rev-vdW-DF2, 0.50 (55%) in r²SCAN+rVV10, 0.35 (39%) in optB88-vdW and 0.16 (18%) in RPBE. On average rev-vdW-DF2 put the 7 from the gas 0.56 eV (77%) too low, the 5 splittings on the surface 0.29 eV (31%) too low and the 3 recombinations 0.28 eV (22%) too high. In rev-vdW-DF2, 29 differences between them of over 0.2 eV (0.87 on average) were 58% off, and 86% had the right sign. So rev-vdW-DF2 missed our pass mark (0.2 eV and 25%, with differences under 50% off and 85% right in sign). RPBE met it. Trends between faces are barely tested. No measured case had a halogen, a precursor or a large ligand, or was on Mo or a silicide.", "That check is of clean faces. Among spectators only two values were checked, water's binding among O on Ru and CO's barrier to burning among O on Rh (with 0.44 of a layer, against the measured 0.5), and the mean absolute error was 0.18 eV (20% of the mean size) in rev-vdW-DF2, 0.33 (37%) in r²SCAN+rVV10, 0.18 (21%) in optB88-vdW and 0.27 (30%) in RPBE. These are too few for a pass.", "A lower arrangement may exist. A fragment that is no step's reactant has seldom had such a start.", "Of 161 random states and tops on covered faces, a search twice as long from another seed found one lower by over 0.1 eV for 29 (18%), by 1.12 eV at most, and only a higher one for 25. It found one for 1 of the 2 that had none.", "In 14 random cases with no spin in the narrower cells, VASP's r²SCAN+rVV10 gave the saddles' heights over their two ends within 0.008 eV of this program's on average (1.0% of their mean size), and 0.04 eV at worst."], "outcome": "On the lowest proposed path DFT found no saddle, and its start relaxed straight to the products. The top is no stationary point: DFT relaxed it with its reacting coordinates held where PET-MAD's path was highest, and with springs on any other bond within the adsorbate that was about to part. Its distances from the slab were held too, as a first relaxation slid away from that point or was otherwise unsound.", "top_above_the_free_molecule_eV": {"covered": {"rev-vdW-DF2": -1.02, "r²SCAN+rVV10": -1.02, "optB88-vdW": -1.08, "RPBE": -0.46, "range": "0.62 eV, 69% of their mean size (0.06 eV without RPBE)", "signs": "agree"}, "clean": {"r²SCAN+rVV10": -0.09, "optB88-vdW": -0.17, "RPBE": 0.59}}, "in_rev-vdW-DF2": {"apart": {"I*": "I to 3 Ti"}, "along_the_path": {"top": {"eV_against_the_top_on_the_structures_mesh": 0.0, "parting_Si2–I5_Å": 2.95, "bonded": "I to 4 Ti"}, "after": {"eV_against_the_top_on_the_structures_mesh": -5.66, "parting_Si2–I5_Å": 3.66, "bonded": "I to 3 Ti; Si to 6 Ti; H to 3 Ti; H to 2 Ti; I to 4 Ti"}}, "at_the_top": {"bonds_to_the_slab_Å": {"I5–Ti(l)": [2.85, 3.0, 3.01, 3.28]}, "own_bonds_Å": {"I1–Si2": 2.48, "Si2–H3": 1.5, "Si2–H4": 1.5, "Si2–I5": 2.95}, "bader_charge_e": -0.75, "bader_charges_e": {"I1": -0.52, "Si2": 1.67, "H3": -0.64, "H4": -0.64, "I5": -0.62}, "work_function_eV": {"the_layer_alone": 3.52, "with_it": 4.27}, "moment_of_the_cell_μB": {"the_layer_alone": 4.54, "with_it": 4.52}, "wavenumbers_cm-1": "7i 3 25 35 45 68 95 111 201 329 566 618 872 2050 2093", "structure_Å": "I1 0.00 0.00 8.48; Si2 1.55 -0.59 6.64; H3 1.56 -2.09 6.53; H4 2.94 -0.17 7.06; I5 0.56 0.60 4.13; Ti(l) 1.80 -0.13 1.67; Ti(l) 1.45 2.92 2.43; Ti(l) -1.38 -0.91 2.43; Ti(l) -0.28 1.26 1.03"}}, "notes": ["SiH2I2* has no energy on this layer, as no state was found in which both stay whole.", "SiH2I* has no energy on this layer, as no state was found in which both stay whole.", "Past the top further bonds part, to give SiH* + H* + 2 I*, so the path doesn't end at the equation's products.", "The two faces' tops are bound in unlike ways, so their difference includes a change of path."], "doubts": ["Some of these results are doubtful; see the notes after them."], "notes_on_the_results": {"doubts": ["I* had the program's warning on its electronic state: changed order."]}, "run_times": ["a search for a fragment's layers with the learned potential PET-MAD (104 atoms): 3,936 s on 16 vCPUs (AMD EPYC).", "anneals by molecular dynamics, and relaxations with a learned potential, and not DFT (96 atoms): 111 s on one shared H100.", "relaxations with a learned potential, and not DFT (96 atoms): 1 s on one shared H100.", "rev-vdW-DF2 relaxation of a slab in our DFT code, 4 runs (96 atoms): 233 to 412 s each on 16 vCPUs (AMD EPYC).", "rev-vdW-DF2 single point on a slab in our DFT code, with a search for lower electronic states, 3 runs (96 atoms): 366 to 1,410 s each on 16 vCPUs (AMD EPYC, Intel Xeon).", "a search for a fragment's poses with the learned potential PET-MAD (101 atoms): 1,051 s on 16 vCPUs (AMD EPYC).", "a search for a step's saddles with the learned potential PET-MAD (101 atoms): 1,475 s on 16 vCPUs (AMD EPYC).", "rev-vdW-DF2 search for a saddle and its ends in our DFT code, with the learned potential PET-MAD choosing the steps (101 atoms): 6,146 s on 16 vCPUs (AMD EPYC).", "r²SCAN+rVV10 single point on a slab in our DFT code, with a search for lower electronic states (96 atoms): 1,316 s on 16 vCPUs (Intel Xeon).", "optB88-vdW single point on a slab in our DFT code, with a search for lower electronic states (96 atoms): 581 s on 16 vCPUs (Intel Xeon).", "RPBE single point on a slab in our DFT code, with a search for lower electronic states (96 atoms): 480 s on 16 vCPUs (Intel Xeon).", "rev-vdW-DF2 relaxation of a held top in our DFT code, with the learned potential PET-MAD choosing the steps (101 atoms): 632 s on 16 vCPUs (Intel Xeon).", "rev-vdW-DF2 single point on a slab in our DFT code, with a search for lower electronic states (101 atoms): 845 s on 32 vCPUs (Intel Xeon).", "r²SCAN+rVV10 single point on a slab in our DFT code, with a search for lower electronic states (101 atoms): 486 s on 32 vCPUs (Intel Xeon).", "optB88-vdW single point on a slab in our DFT code, with a search for lower electronic states (101 atoms): 523 s on 32 vCPUs (Intel Xeon).", "RPBE single point on a slab in our DFT code, with a search for lower electronic states (101 atoms): 158 s on 32 vCPUs (AMD EPYC).", "rev-vdW-DF2 force constants of an adsorbate by finite differences in our DFT code (101 atoms): 1,447 s on 16 vCPUs (Intel Xeon)."]}